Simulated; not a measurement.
{"formula": "K2Se5S4", "space_group": "P1", "property": "spin–orbit splittings at the band edges", "method": {"name": "r²SCAN with spin–orbit coupling", "program": "dft", "known_error": "In our tests on 11 semiconductors with no atom heavier than tellurium, r²SCAN's split-off energies were typically 5% under the measured ones (in Carrier and Wei, arXiv:cond-mat/0403409), while its gaps are usually too narrow, and its spin splittings have had only one test against measurement (Sakano et al., arXiv:1205.3005)."}, "notes": ["The bands, and so the gap, were made self-consistent with spin–orbit coupling, with no atom moved.", "Coordinates of k are in the reciprocal axes of the conventional cell.", "The remaining notes are on the crystal's structure and ground state.", "The gap in r²SCAN+rVV10 is typically 20 to 30% too narrow, by our tests."], "caution": "The crystal's structure or ground state is in some doubt; see the notes after the results.", "structure": {"cell": {"a": 6.326, "b": 6.193, "c": 9.139, "alpha": 91.12, "beta": 98.71, "gamma": 115.27}, "sites": [["K", "1a", 0, 0, 0], ["K", "1a", 0.4042, 0.8918, 0.578], ["Se", "1a", 0.3131, 0.5304, 0.2074], ["Se", "1a", 0.4018, 0.7842, -0.0339], ["Se", "1a", 0.6108, 0.4478, 0.116], ["Se", "1a", 0.6545, 0.1531, 0.2595], ["Se", "1a", 0.8777, 0.8083, 0.6421], ["S", "1a", 0.1493, 0.4728, 0.8022], ["S", "1a", 0.2213, 0.2273, 0.3825], ["S", "1a", 0.8304, 0.4955, 0.7702], ["S", "1a", 0.9728, 0.3161, 0.4471]], "relaxed_in": "r²SCAN+rVV10", "starting_structure": "a calculated one from the Alexandria database"}, "values": {"r²SCAN_gap_without_the_coupling_eV": 1.18, "r²SCAN_gap_with_the_coupling_eV": 1.16, "valence_top_at": "near k = (−0.29, 0.5, 0.25)", "conduction_bottom_at": "near k = (−0.52, 0.04, 0.46)", "valence_spin_splitting_meV": 31, "conduction_spin_splitting_meV": 8, "conduction_spin_splitting_coefficient_α_eV_Å": 0.09}, "ground_state": {"method": "r²SCAN+rVV10", "program": "dft", "energy_above_hull_meV_per_atom": 69, "magnetic_order": "none"}, "notes_on_the_results": {"notes": ["Without the coupling, neither edge is a threefold level that lies clear of the other bands, so no split-off energy is given.", "Spins at the valence edge: the band's two branches lie 31 meV apart, with their spins roughly along [0 3 −1]. The edge is a valley away from the k-points at which time reversal makes them meet, so it has no linear coefficient. Of such points the band comes nearest to the edge at the zone-boundary point k = (0, 0.5, −0.5), 38 meV lower, near which its branches part by 2αk, with α of 0.20 eV Å roughly along [1 −2 0] and next to nothing across it.", "Spins at the conduction edge: the band's two branches lie 7.6 meV apart. The edge lies 0.051 Å⁻¹ from the zone-boundary point k = (0.5, 0, −0.5), where time reversal makes them meet, and 1.4 meV lower than the band there. Near that point they part by 2αk, with a linear coefficient α of 0.09 eV Å roughly along [1 3 0], 0.06 roughly along [1 0 0], and under 0.05 at right angles to both. The spins mix Rashba's pattern with a radial one. Their component along any one axis makes up at most 55% of their squared length, with each direction of k weighted by its splitting squared. Rashba's pattern makes up 52% of the spins' squared length, with the same weights.", "The remaining notes are on the crystal's structure and ground state.", "The crystal's relaxation moved far from the starting structure."]}, "run_times": {"this_property": ["r²SCAN single point (11 atoms, 40 k-points): 23 s on 4 vCPUs (Intel Xeon).", "r²SCAN single point (11 atoms, 144 k-points): 21 s on 16 vCPUs (Intel Xeon).", "r²SCAN single point with band energies, 2 runs (11 atoms, 40 k-points): 16 s (bands at 45 k-points) and 23 s (bands at 118 k-points) on 16 vCPUs (Intel Xeon).", "r²SCAN+SOC single point with band energies (11 atoms, 40 k-points, with a search for the band edges over many further k-points): 2.2 min on 16 vCPUs (Intel Xeon).", "Together these used 53 vCPU-minutes."]}}